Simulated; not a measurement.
{"formula": "LaTa7O19", "space_group": "P-6c2", "property": "pair of antisites", "of": {"defect": "La and Ta on each other's sites", "charge": 0}, "method": {"name": "r²SCAN supercell, relaxed in a fixed cell", "program": "dft", "known_error": "It wasn't checked against measurement; in seven tests a larger cell changed it by up to 0.34 eV, and may change it by more where the two atoms aren't neighbours or leave their sites."}, "notes": ["Two nearby atoms of unlike elements, from among La and Ta, were exchanged in a supercell of 162 atoms that repeats every 10.8 Å, and all atoms were relaxed in the fixed cell.", "Only the neutral defect was calculated, though in a crystal with a gap a charged one may cost less.", "An element's sites are numbered in the order in which the structure lists them.", "The values leave out spin–orbit coupling.", "The remaining notes are on the crystal's structure and ground state.", "In a wide-gap oxide of Ti, V, Nb, Ta, Mo or W, the gap in r²SCAN is typically 0 to 15% below the measured edge of absorption, by our tests.", "With spin–orbit coupling a gap in r²SCAN is usually too narrow, so it needn't be nearer the real one than the gap without."], "caution": "The crystal's structure or ground state is in some doubt; see the notes after the results.", "structure": {"cell": {"a": 6.243, "c": 20.029}, "sites": [["La", "2a", 0, 0, 0], ["Ta", "2c", "1/3", "2/3", 0], ["Ta", "12l", 0.0265, 0.3351, 0.1563], ["O", "4g", 0, 0, 0.1327], ["O", "4h", "1/3", "2/3", 0.1681], ["O", "6k", 0.0425, 0.2905, 0.25], ["O", "12l", 0.0977, 0.3888, 0.0575], ["O", "12l", 0.4206, 0.0877, 0.6538]], "relaxed_in": "r²SCAN", "starting_structure": "a calculated one from the Materials Project"}, "values": {"energy_to_exchange_two_nearby_atoms_eV": 2.93}, "ground_state": {"method": "r²SCAN", "program": "dft", "energy_above_hull_meV_per_atom": 0, "magnetic_order": "none"}, "notes_on_the_results": {"notes": ["The cheapest pair is La–Ta1 (3.60 Å), whose exchange takes 2.93 eV.", "The mean distance to the atoms that were nearest to each site goes from 2.52 to 2.30 Å with Ta on La's site (8 O, which end at 1.90 to 3.11 Å) and from 1.99 to 2.42 Å with La on Ta1's site (6 O). The distances that shorten by 0.4 Å or more, to under 3.6 Å, are 2 O–Ta from 2.47 to 1.90 Å, 2 O–Ta from 2.47 to 2.06 Å, 2 La–O from 3.37 to 2.72 Å, 4 O–O from 3.79 to 2.86 Å, 4 O–O from 3.80 to 3.07 Å and 1 O–O from 3.81 to 3.33 Å. Besides, 4 O move by 0.7 to 0.8 Å.", "The crystal's gap in r²SCAN is 3.68 eV, and the swap leaves no level deep in it, and no free electrons or holes.", "A learned potential (PET-OMat) gave DFT its first guess, and found no other low minimum by pushing the atoms around this pair, leaving aside any in which it goes back. A further pair was relaxed only with that potential, which puts La–Ta2 (3.72 Å) higher, though it can misrank them.", "The remaining notes are on the crystal's structure and ground state.", "The ground state's band edges weren't searched for again with spin–orbit coupling, so its gap with that may be too wide."]}, "run_times": {"this_property": ["Choice of a supercell: 1 s on 16 vCPUs (Intel Xeon).", "The learned potential PET-OMat, relaxations of a supercell with an antisite pair (162 atoms, 2 defect positions): 2.1 min on 16 vCPUs (Intel Xeon).", "r²SCAN relaxation in a fixed cell, 2 runs (162 atoms, 4 k-points): 90 s (8 steps) and 2.1 min (11 steps) on 16 vCPUs (AMD EPYC).", "r²SCAN single point, 5 runs: from 25 s (54 atoms, 54 k-points) to 3.5 min (162 atoms, 18 k-points) on 16 vCPUs (AMD EPYC), summing to 10 min.", "r²SCAN single point (54 atoms, 12 k-points): 18 s on 4 vCPUs (AMD EPYC).", "Together these used 4.3 vCPU-hours.", "Its runs, timed or not, include those on the perfect crystal."]}}